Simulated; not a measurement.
{"formula": "C14H16N2O2S4", "space_group": "P2_1/c", "property": "electric field gradients and quadrupole couplings", "method": {"name": "r²SCAN+rVV10", "program": "dft", "known_error": "In our tests on 74 crystals, 83 quadrupole couplings of various elements lay typically 10% from the measured ones, and within 25% four times in five, though small ones can be far off."}, "notes": ["The gradients are for atoms at rest. Vzz is the tensor's principal value of largest size. A coupling is the size of eQVzz/h, for the isotope's tabulated quadrupole moment Q (Stone, IAEA, INDC(NDS)-0833, 2021). A site's number counts its element's sites in the structure's order.", "Our tests had no ²H, and no ¹⁴N in a molecule. Where water or a CH₃, NH₃ or NH₄ group turns, a measured coupling is an average, and can be far smaller.", "The remaining notes are on the crystal's structure and ground state.", "In a crystal of molecules, the gap in r²SCAN+rVV10 was typically 35 to 45% narrower than by G₀W₀ in our tests."], "caution": "The crystal's structure or ground state is in some doubt; see the notes after the results.", "values": {"sites": {"C1": {"Vzz_1e21_V_per_m2": 2.92, "asymmetry": 0.1}, "C2": {"Vzz_1e21_V_per_m2": -1.01, "asymmetry": 0.43}, "C3": {"Vzz_1e21_V_per_m2": -1.91, "asymmetry": 0.11}, "C4": {"Vzz_1e21_V_per_m2": 3.26, "asymmetry": 0.07}, "C5": {"Vzz_1e21_V_per_m2": -1.7, "asymmetry": 0.7}, "C6": {"Vzz_1e21_V_per_m2": -2.14, "asymmetry": 0.57}, "C7": {"Vzz_1e21_V_per_m2": 4.43, "asymmetry": 0.29}, "H1": {"Vzz_1e21_V_per_m2": 2.77, "asymmetry": 0.05, "isotope": "2H", "quadrupole_coupling_size_MHz": 0.191, "highest_NQR_line_MHz": 0.146}, "H2": {"Vzz_1e21_V_per_m2": 2.78, "asymmetry": 0.04, "isotope": "2H", "quadrupole_coupling_size_MHz": 0.192, "highest_NQR_line_MHz": 0.146}, "H3": {"Vzz_1e21_V_per_m2": 2.78, "asymmetry": 0.03, "isotope": "2H", "quadrupole_coupling_size_MHz": 0.192, "highest_NQR_line_MHz": 0.145}, "H4": {"Vzz_1e21_V_per_m2": 2.77, "asymmetry": 0.03, "isotope": "2H", "quadrupole_coupling_size_MHz": 0.192, "highest_NQR_line_MHz": 0.145}, "H5": {"Vzz_1e21_V_per_m2": 2.71, "asymmetry": 0.03, "isotope": "2H", "quadrupole_coupling_size_MHz": 0.187, "highest_NQR_line_MHz": 0.142}, "H6": {"Vzz_1e21_V_per_m2": 3.22, "asymmetry": 0.13, "isotope": "2H", "quadrupole_coupling_size_MHz": 0.223, "highest_NQR_line_MHz": 0.174}, "H7": {"Vzz_1e21_V_per_m2": 2.78, "asymmetry": 0.02, "isotope": "2H", "quadrupole_coupling_size_MHz": 0.192, "highest_NQR_line_MHz": 0.145}, "H8": {"Vzz_1e21_V_per_m2": 2.45, "asymmetry": 0.05, "isotope": "2H", "quadrupole_coupling_size_MHz": 0.17, "highest_NQR_line_MHz": 0.13}, "O": {"Vzz_1e21_V_per_m2": -17.2, "asymmetry": 0.18, "isotope": "17O", "quadrupole_coupling_size_MHz": 10.7, "highest_NQR_line_MHz": 3.18}, "N": {"Vzz_1e21_V_per_m2": -5.09, "asymmetry": 0.35, "Vzz_axis": "at 89° to the line to its nearest atom, an H", "isotope": "14N", "quadrupole_coupling_size_MHz": 2.51, "highest_NQR_line_MHz": 2.11}, "S1": {"Vzz_1e21_V_per_m2": -26.7, "asymmetry": 0.66, "isotope": "33S", "quadrupole_coupling_size_MHz": 44.7, "highest_NQR_line_MHz": 23.9}, "S2": {"Vzz_1e21_V_per_m2": -26.9, "asymmetry": 0.66, "isotope": "33S", "quadrupole_coupling_size_MHz": 45.1, "highest_NQR_line_MHz": 24.1}}}, "structure": {"cell": {"a": 4.996, "b": 8.183, "c": 19.155, "beta": 98.01}, "sites": [["C", "4e", -0.0215, 0.1349, 0.2352], ["C", "4e", 0.0581, 0.116, 0.4141], ["C", "4e", 0.0711, 0.0024, 0.47], ["C", "4e", 0.16, 0.0591, 0.93], ["C", "4e", 0.2348, 0.0588, 0.368], ["C", "4e", 0.3568, 0.584, 0.8977], ["C", "4e", 0.4457, 0.1864, 0.6278], ["H", "4e", 0.0159, 0.1724, 0.1828], ["H", "4e", -0.0965, 0.4904, 0.7325], ["H", "4e", 0.0681, 0.5617, 0.4279], ["H", "4e", 0.1653, 0.7167, 0.245], ["H", "4e", 0.258, 0.0863, 0.9831], ["H", "4e", 0.2966, 0.7128, 0.9912], ["H", "4e", 0.302, 0.0678, 0.8919], ["H", "4e", 0.3882, 0.147, 0.6789], ["O", "4e", 0.3459, 0.1923, 0.0966], ["N", "4e", 0.2538, 0.6145, 0.9589], ["S", "4e", 0.1204, 0.6991, 0.5943], ["S", "4e", 0.3055, 0.1465, 0.2895]], "relaxed_in": "r²SCAN+rVV10", "starting_structure": "a measured one from the Crystallography Open Database"}, "ground_state": {"method": "r²SCAN+rVV10", "program": "dft", "energy_above_hull_meV_per_atom": 204, "magnetic_order": "none"}, "notes_on_the_results": {"notes": ["By Löwdin's projections, N's p orbital along the axis of Vzz holds 1.51 electrons, and the two across it 1.24 each on average. These counts move charge from anions to cations, so they compare only between sites with like neighbours, and to about 0.03 electron. In our tests such counts followed large changes of a gradient, but not always those of about 10%.", "The remaining notes are on the crystal's structure and ground state.", "The crystal's relaxation moved far from the starting structure.", "Its volume ends 7% smaller than in the measured structure from which it began. The calculation leaves out thermal and zero-point expansion."]}, "run_times": {"this_property": ["r²SCAN+rVV10 single point with electric field gradients (76 atoms, 56 k-points): 17 s on 16 vCPUs (AMD EPYC).", "r²SCAN+rVV10 single point (76 atoms, 56 k-points): 49 s on 16 vCPUs (Intel Xeon).", "Together these used 18 vCPU-minutes."]}}